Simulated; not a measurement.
{"formula": "LaRu3B2", "space_group": "P6/mmm", "property": "surface energy and work function", "of": {"face": "(1 1 -2 1)", "terminations": ["LaRu2B2, with Ru at 1.02 Å beneath it as cut", "Ru, with LaRu2B2 at 1.02 Å beneath it as cut"]}, "method": {"name": "r²SCAN on a slab", "program": "dft", "known_error": "In our r²SCAN tests, work functions were 0.2 eV too low on average and up to 0.7 (37 faces of 16 crystals), and five elements' mean surface energies within 21% of measurement; compounds' are untested."}, "notes": ["The surface stress is rough: in our test on one face of a metal, it went from 0.8 to 1.9 N/m with the mesh and the thickness.", "The slab's two sides differ, so its energy and stress are their means, and any pair of numbers is in the order of the terminations.", "The slab is bare and stoichiometric. A learned potential (PET-OMat) chose its cut and starting positions, from which r²SCAN relaxed it, with its middle held. A reconstruction may have been missed, and no other thickness was tried."], "values": {"mean_surface_energy_J_per_m2": 1.94, "work_function_eV": [3.26, 3.64], "mean_tensile_surface_stress_averaged_over_directions_N_per_m": 1.8, "outer_atoms_move_out_from_slab_middle_A": [{"Ru": -0.16, "B": -0.12, "La": 0.3}, {"Ru": -0.24}]}, "structure": {"cell": {"a": 5.582, "c": 3.018}, "sites": [["La", "1a", 0, 0, 0], ["Ru", "3g", 0.5, 0, 0.5], ["B", "2c", "1/3", "2/3", 0]], "relaxed_in": "r²SCAN", "starting_structure": "a measured one from the Crystallography Open Database", "slab": {"atoms": 30, "thickness_A": 10.2, "surface_cell": {"a": 6.35, "b": 6.35, "gamma": 99.3}}}, "ground_state": {"method": "r²SCAN", "program": "dft", "energy_above_hull_meV_per_atom": 50, "magnetic_order": "none"}, "notes_on_the_results": {"notes": ["The cut breaks 20.1 La–Ru (3.17 Å), 17.6 Ru–Ru (2.79 to 3.02 Å), 15.1 Ru–B (2.21 Å), 10.1 La–B (3.22 Å) and 2.5 La–La (3.02 Å) bonds per nm², for the two new faces together.", "Another cut of this face gives 1.91 J/m²."]}, "run_times": {"this_property": ["The learned potential PET-OMat, first guess at the structure, which DFT may not use (6 atoms): 9 s on 4 vCPUs (AMD EPYC).", "The learned potential PET-OMat, screening and relaxations of candidate slabs, 4 runs (at most 112 atoms): from 41 s (1 face) to 3.5 min (10 faces) on 16 vCPUs (AMD EPYC), summing to 6.6 min.", "r²SCAN relaxation in a fixed cell, 5 runs (cell with vacuum): from 23 s (30 atoms, 49 k-points, 5 steps) to 3.0 min (60 atoms, 28 k-points, 7 steps) on 16 vCPUs (AMD EPYC), summing to 5.7 min.", "r²SCAN relaxation in a fixed cell (36 atoms, 42 k-points, cell with vacuum, 8 steps): 4.8 min on 4 vCPUs (Intel Xeon 6975P-C).", "r²SCAN single point, 6 runs: from 20 s (12 atoms, 1,320 k-points) to 3.2 min (60 atoms, 60 k-points, cell with vacuum) on 16 vCPUs (AMD EPYC), summing to 6.2 min.", "r²SCAN single point, 4 runs: from 14 s (6 atoms, 2,200 k-points) to 49 s (12 atoms, 1,260 k-points) on 4 vCPUs, summing to 2.2 min.", "r²SCAN single point, 2 runs: 3 s (12 atoms, 1,344 k-points) and 5 s (60 atoms, 42 k-points, cell with vacuum) on one H100 GPU.", "Together these used 5.4 vCPU-hours and 8 s of an H100.", "These runs were for 6 cuts of its faces together."]}}